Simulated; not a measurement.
{"formula": "Ca3Ag2In4", "space_group": "C2/m", "property": "surface energy and work function", "of": {"face": "(2 0 -1)", "terminations": ["Ca, with Ag at 0.44 Å beneath it as cut", "Ag, with Ca at 1.12 Å beneath it as cut"]}, "method": {"name": "r²SCAN on a slab", "program": "dft", "known_error": "In our r²SCAN tests, work functions were 0.2 eV too low on average and up to 0.7 (37 faces of 16 crystals), and five elements' mean surface energies within 21% of measurement; compounds' are untested."}, "notes": ["The surface stress is rough: in our test on one face of a metal, it went from 0.8 to 1.9 N/m with the mesh and the thickness.", "The cut breaks 14.4 Ca–Ag (3.27 to 3.37 Å), 14.4 Ca–In (3.24 to 3.45 Å), 4.8 Ag–In (2.82 Å) and 2.4 Ca–Ca (3.73 Å) bonds per nm², for the two new faces together.", "The slab's two sides differ, so its energy and stress are their means, and any pair of numbers is in the order of the terminations.", "The slab is bare and stoichiometric. A learned potential (PET-OMat) chose its cut and starting positions, from which r²SCAN relaxed it, with its middle held. A reconstruction may have been missed, and no other thickness was tried."], "caution": "Some of these results are doubtful; see the notes after them.", "structure": {"cell": {"a": 11.287, "b": 4.837, "c": 9.3, "beta": 115.08}, "sites": [["Ca", "2a", 0, 0, 0], ["Ca", "4i", 0.3199, 0, 0.3569], ["Ag", "4i", 0.409, 0, 0.738], ["In", "4i", 0.0228, 0, 0.3591], ["In", "4i", 0.2619, 0, 0.9189]], "relaxed_in": "r²SCAN", "starting_structure": "a calculated one from the Alexandria database", "slab": {"atoms": 27, "thickness_A": 16.6, "surface_cell": {"a": 4.84, "b": 8.93, "gamma": 74.3}}}, "values": {"mean_surface_energy_J_per_m2": 0.84, "work_function_eV": [2.48, 3.59], "mean_tensile_surface_stress_averaged_over_directions_N_per_m": 0.2, "outer_atoms_move_out_from_slab_middle_A": [{"Ca": -0.07}, {"Ag": -0.78}]}, "ground_state": {"method": "r²SCAN", "program": "dft", "energy_above_hull_meV_per_atom": 2, "magnetic_order": "none"}, "notes_on_the_results": {"notes": ["Relaxing moves Ag atoms by up to 1.0 Å, so the values are of a face that has rearranged, and may no longer end as it was cut.", "Another cut of this face gives 0.83 J/m²."]}, "run_times": {"this_property": ["The learned potential PET-OMat, first guess at the structure, which DFT may not use (9 atoms): 7 s on 4 vCPUs (AMD EPYC).", "The learned potential PET-OMat, screening and relaxations of candidate slabs, 3 runs (at most 112 atoms): from 52 s (1 face) to 6.0 min (16 faces) on 16 vCPUs (AMD EPYC), summing to 8.0 min.", "r²SCAN relaxation in a fixed cell, 5 runs (cell with vacuum): from 30 s (18 atoms, 64 k-points, 5 steps) to 2.6 min (27 atoms, 64 k-points, 5 steps) on 16 vCPUs, summing to 6.4 min.", "r²SCAN single point, 9 runs: from 19 s (18 atoms, 144 k-points, cell with vacuum) to 1.7 min (54 atoms, 42 k-points, cell with vacuum) on 16 vCPUs, summing to 8.9 min.", "Together these used 6.2 vCPU-hours.", "These runs were for 5 cuts of its faces together."]}}